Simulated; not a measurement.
{"formula": "Ba3In2Sn3", "space_group": "Cmcm", "property": "relaxed structure and formation energy", "method": {"name": "r²SCAN", "program": "dft", "known_error": "On alloys and other crystals with few anions or none in our tests, it missed measured formation enthalpies by 0.05 eV per atom and volumes by 1.5% on average. Its competing phases and elements may have used any of our builds. Put on one zero, their energies agreed within 0.13 meV per atom in nine of ten, but about one magnetic run in fifty ended in another state."}, "notes": ["A learned potential took the relaxation's first steps, and DFT finished it. No distortion of lower symmetry was looked for, except any that an order of spins or orbitals brings, so the crystal may be unstable against one.", "The values with spin–orbit coupling rest on a further run, with no atom moved. All the others leave it out.", "The hull is built from a list of measured and predicted phases of these elements, in the same method. Most of those were relaxed by a learned potential and then loosely by DFT, which in a few left the potential's cell as it was.", "The states at the Fermi level are averaged over about 0.1 eV.", "A label such as Ba1 counts that element's sites, in the structure's order.", "The formation energy is relative to bcc Ba, tetragonal In and grey Sn.", "Our list of phases has no other structure of this formula, so none was compared.", "r²SCAN puts grey tin, the reference for Sn, about 0.1 eV per atom too far below white tin, the metal (against the real difference in Mehl et al., arXiv:2010.07168). So a metal's formation energy can be about 0.1 eV too high for each Sn atom, as our fit to measured intermetallics also finds, with a wide scatter. That changes its energy above the hull only where elemental Sn is a competing phase."], "structure": {"cell": {"a": 5.024, "b": 13.225, "c": 16.904}, "sites": [["Ba", "4c", 0, 0.1566, 0.25], ["Ba", "8f", 0, 0.4319, 0.1063], ["In", "8f", 0, 0.2613, 0.5977], ["Sn", "4c", 0, 0.8624, 0.25], ["Sn", "8f", 0, 0.1316, 0.0472]], "relaxed_in": "r²SCAN", "before_relaxation": {"source": "a calculated one from the Alexandria database", "space_group": "Cmcm", "cell": {"a": 5.08, "b": 13.119, "c": 17.027}, "sites": [["Ba", "4c", 0, 0.1549, 0.25], ["Ba", "8f", 0, 0.4309, 0.1081], ["In", "8f", 0, 0.264, 0.5971], ["Sn", "4c", 0, 0.8629, 0.25], ["Sn", "8f", 0, 0.126, 0.0459]]}}, "values": {"formation_energy_eV_per_atom": -0.695, "energy_above_hull_meV_per_atom": 43, "cohesive_energy_eV_per_atom": 3.28, "band_gap_eV": 0.0, "states_at_fermi_level_per_eV_per_atom": 0.23, "unenhanced_sommerfeld_coefficient_mJ_per_K2_per_mol_of_atoms": 0.54, "density_g_per_cm3": 5.9, "volume_Å3_per_atom": 35.09, "magnetic_order": "none", "formation_energy_with_spin_orbit_eV_per_atom": -0.699, "band_gap_with_spin_orbit_eV": 0.0, "states_at_fermi_level_with_spin_orbit_per_eV_per_atom": 0.23, "dimensions_of_bonding": 3, "is_polar": false, "nearest_neighbours_Å": {"In–Sn": 2.99, "Ba–Sn": 3.44, "Ba–In": 3.59}, "neighbours": {"Ba1": "5 Sn (2 at 3.44, 2 at 3.70 and 1 at 3.89 Å), 4 In at 3.76 Å and 6 Ba (2 at 4.38 and 4 at 4.59 Å)", "Ba2": "4 In (2 at 3.59, 1 at 4.06 and 1 at 4.12 Å), 7 Sn at 3.61 to 4.10 Å and 4 Ba (1 at 4.02, 1 at 4.38 and 2 at 4.59 Å)", "In": "4 Sn (1 at 2.99, 2 at 3.01 and 1 at 3.05 Å) and 6 Ba at 3.59 to 4.12 Å", "Sn1": "2 In at 3.05 Å (115° apart) and 7 Ba (4 at 3.61, 2 at 3.70 and 1 at 3.89 Å)", "Sn2": "3 In (1 at 2.99 and 2 at 3.01 Å) and 5 Ba (1 at 3.44, 2 at 3.71 and 2 at 3.78 Å) [1 more Ba at 4.10 Å]"}, "shortest_distances_of_other_pairs_Å": {"Sn–Sn": 3.83}, "lowest_mixture_of_other_formulas": [{"formula": "BaInSn", "space_group": "P6_3/mmc", "share_of_atoms": 0.75, "formation_energy_eV_per_atom": -0.702, "structure_is_from": "OQMD"}, {"formula": "BaSn", "space_group": "Cmcm", "share_of_atoms": 0.25, "formation_energy_eV_per_atom": -0.846, "structure_is_from": "the Materials Project"}], "energy_above_that_mixture_meV_per_atom": 43}, "notes_on_the_results": {"notes": ["No moments survive from a start with parallel spins.", "It has no gap, as the valence and conduction bands overlap, by at least 0.35 eV.", "With spin–orbit coupling it has no gap, as the valence and conduction bands overlap by at least 0.30 eV. Without it there is none, as they overlap by at least 0.35 eV. The two overlaps come from different k-points, so a change in them needn't all be the coupling's."]}, "run_times": {"relaxation_and_ground_state": ["The learned potential PET-MAD, first guess at the structure, which DFT may not use (16 atoms): 16 s on 4 vCPUs (AMD EPYC).", "r²SCAN single point, 2 runs (16 atoms): 22 s (80 k-points, light settings) and 24 s (24 k-points, spin-polarised) on 4 vCPUs (AMD EPYC).", "r²SCAN single point (16 atoms, 80 k-points, spin-polarised, light settings): 15 s on 16 vCPUs (AMD EPYC).", "r²SCAN relaxation, 3 runs (16 atoms): from 22 s (80 k-points, 4 steps) to 28 s (80 k-points, 6 steps) on 16 vCPUs (AMD EPYC), summing to 75 s.", "r²SCAN single point with band energies, 3 runs (16 atoms, 96 k-points): from 11 s (bands at 7 k-points) to 32 s (bands at 25 k-points) on 16 vCPUs, summing to 70 s.", "r²SCAN single point with density of states (16 atoms, 54 k-points, 432-point k-mesh for the density of states): 19 s on 16 vCPUs (AMD EPYC).", "r²SCAN+SOC single point with density of states (16 atoms, 54 k-points, 432-point k-mesh for the density of states): 70 s on 16 vCPUs (Intel Xeon).", "r²SCAN+SOC single point with band energies (16 atoms, 54 k-points, bands at 13 k-points): 65 s on 16 vCPUs (Intel Xeon).", "Together these used 88 vCPU-minutes."]}}